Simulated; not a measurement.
{"formula": "KCdCrCl6", "space_group": "P-31c", "property": "altermagnetism and spin splitting", "method": {"name": "r²SCAN+U+rVV10 (U = 1 eV on Cr)", "program": "dft", "known_error": "Its classing of a given order agreed with a second analysis for all 137 antiferromagnets in our tests, so it is as sure as the calculated order and structure."}, "notes": ["These values belong to the calculated collinear order, which may well not be the real one, and another order would have others.", "The remaining notes are on the crystal's structure and ground state.", "In our tests on five chlorides and bromides, the gap in r²SCAN with a U was up to 1.5 eV too narrow.", "r²SCAN+U+rVV10 can choose the wrong magnetic order, or give one to a crystal that really has none."], "structure": {"cell": {"a": 6.506, "c": 13.22}, "sites": [["K", "2b", 0, 0, 0], ["Cd", "2c", "1/3", "2/3", 0.25], ["Cr", "2d", "2/3", "1/3", 0.25], ["Cl", "12i", 0.0302, 0.3823, 0.645]], "relaxed_in": "r²SCAN+U+rVV10 (U = 1 eV on Cr)", "starting_structure": "a calculated one from the Alexandria database"}, "values": {"is_altermagnet": false, "largest_spin_moment_within_a_sphere_μB": 2.75}, "ground_state": {"method": "r²SCAN+U+rVV10", "program": "dft", "energy_above_hull_meV_per_atom": 26, "magnetic_order": "antiferromagnetic"}, "notes_on_the_results": {"notes": ["In the calculated order, spins are opposed in 2/3 of the Cr–Cr pairs at 6.51 Å and in 1/3 at 7.60 Å. The real crystal's pattern can be another.", "It isn't an altermagnet, since a translation takes one spin's atoms to the other's, which makes the two spins' bands the same at every k-point. None of the orders that were searched is one."]}}